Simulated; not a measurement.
{"formula": "Ba2In5As5", "space_group": "Pnma", "property": "electric field gradients and quadrupole couplings", "method": {"name": "r²SCAN+rVV10", "program": "dft", "known_error": "In our tests on 74 crystals, 83 quadrupole couplings of various elements lay typically 10% from the measured ones, and within 25% four times in five, though small ones can be far off."}, "notes": ["The gradients are for atoms at rest. Vzz is the tensor's principal value of largest size. A coupling is the size of eQVzz/h, for the isotope's tabulated quadrupole moment Q (Stone, IAEA, INDC(NDS)-0833, 2021). A site's number counts its element's sites in the structure's order.", "Spin–orbit coupling is left out, which can move the gradients at and beside In. In our tests it moved some heavy elements' by next to nothing, and Bi's in Bi₂Se₃ by over half."], "caution": "Some of these results are doubtful; see the notes after them.", "values": {"sites": {"Ba1": {"Vzz_1e21_V_per_m2": -3.24, "asymmetry": 0.98, "isotope": "137Ba", "quadrupole_coupling_size_MHz": 18.5, "highest_NQR_line_MHz": 10.6}, "Ba2": {"Vzz_1e21_V_per_m2": 5.11, "asymmetry": 0.92, "isotope": "137Ba", "quadrupole_coupling_size_MHz": 29.2, "highest_NQR_line_MHz": 16.5}, "In1": {"Vzz_1e21_V_per_m2": -8.27, "asymmetry": 0.46, "isotope": "115In", "quadrupole_coupling_size_MHz": 154, "highest_NQR_line_MHz": 25.3}, "In2": {"Vzz_1e21_V_per_m2": -7.51, "asymmetry": 0.26, "isotope": "115In", "quadrupole_coupling_size_MHz": 140, "highest_NQR_line_MHz": 23.2}, "In3": {"Vzz_1e21_V_per_m2": -2.42, "asymmetry": 0.93, "isotope": "115In", "quadrupole_coupling_size_MHz": 45.2, "highest_NQR_line_MHz": 6.98}, "In4": {"Vzz_1e21_V_per_m2": 12.0, "asymmetry": 0.93, "isotope": "115In", "quadrupole_coupling_size_MHz": 224, "highest_NQR_line_MHz": 34.6}, "In5": {"Vzz_1e21_V_per_m2": -12.9, "asymmetry": 0.86, "isotope": "115In", "quadrupole_coupling_size_MHz": 241, "highest_NQR_line_MHz": 37.7}, "As1": {"Vzz_1e21_V_per_m2": -4.57, "asymmetry": 0.62, "Vzz_axis": "at 54° to its shortest bond (to In)", "isotope": "75As", "quadrupole_coupling_size_MHz": 34.4, "highest_NQR_line_MHz": 18.3}, "As2": {"Vzz_1e21_V_per_m2": -6.62, "asymmetry": 0.55, "Vzz_axis": "at 54° to its shortest bond (to In)", "isotope": "75As", "quadrupole_coupling_size_MHz": 49.8, "highest_NQR_line_MHz": 26.1}, "As3": {"Vzz_1e21_V_per_m2": -4.41, "asymmetry": 0.1, "Vzz_axis": "at 55° to its shortest bond (to In)", "isotope": "75As", "quadrupole_coupling_size_MHz": 33.2, "highest_NQR_line_MHz": 16.6}, "As4": {"Vzz_1e21_V_per_m2": -6.25, "asymmetry": 0.02, "Vzz_axis": "at 89° to its shortest bond (to In)", "isotope": "75As", "quadrupole_coupling_size_MHz": 47.0, "highest_NQR_line_MHz": 23.5}, "As5": {"Vzz_1e21_V_per_m2": -9.15, "asymmetry": 0.4, "Vzz_axis": "at 54° to its shortest bond (to In)", "isotope": "75As", "quadrupole_coupling_size_MHz": 68.8, "highest_NQR_line_MHz": 35.3}}}, "structure": {"cell": {"a": 17.58, "b": 4.297, "c": 18.003}, "sites": [["Ba", "4c", 0.0204, 0.25, 0.1212], ["Ba", "4c", 0.0423, 0.25, 0.6308], ["In", "4c", 0.1577, 0.25, 0.3118], ["In", "4c", 0.1729, 0.25, 0.9417], ["In", "4c", 0.2893, 0.25, 0.6269], ["In", "4c", 0.3116, 0.25, 0.279], ["In", "4c", 0.329, 0.25, 0.9719], ["As", "4c", 0.0822, 0.25, 0.4428], ["As", "4c", 0.1036, 0.25, 0.8093], ["As", "4c", 0.3042, 0.25, 0.1258], ["As", "4c", 0.3861, 0.25, 0.5118], ["As", "4c", 0.3935, 0.25, 0.7366]], "relaxed_in": "r²SCAN+rVV10", "starting_structure": "a measured one from the Crystallography Open Database"}, "ground_state": {"method": "r²SCAN+rVV10", "program": "dft", "energy_above_hull_meV_per_atom": 0, "magnetic_order": "none"}, "notes_on_the_results": {"notes": ["By Löwdin's projections, As2's p orbital along the axis of Vzz holds 1.34 electrons, and the two across it 1.24 each on average; As4's p orbital along the axis of Vzz holds 1.35 electrons, and the two across it 1.25 each on average; As5's p orbital along the axis of Vzz holds 1.36 electrons, and the two across it 1.24 each on average. These counts move charge from anions to cations, so they compare only between sites with like neighbours, and to about 0.03 electron. In our tests an imbalance of under 0.2 electron followed the gradient poorly.", "Where the asymmetry is near 1, Vzz's sign and axis say little.", "The remaining notes are on the crystal's structure and ground state.", "In r²SCAN+rVV10, a gap as narrow as this crystal's is often half the real one, or less."]}, "run_times": {"this_property": ["r²SCAN+rVV10 single point with electric field gradients (48 atoms, 32 k-points): 62 s on 16 vCPUs (AMD EPYC).", "r²SCAN+rVV10 single point (48 atoms, 32 k-points): 1.8 min on 16 vCPUs (AMD EPYC).", "Together these used 46 vCPU-minutes."]}}